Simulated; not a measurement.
{"formula": "CeHf7O16", "space_group": "P1", "property": "spin–orbit splittings at the band edges", "method": {"name": "r²SCAN with spin–orbit coupling", "program": "dft", "known_error": "In our tests on 11 semiconductors with no atom heavier than tellurium, r²SCAN's split-off energies were typically 5% under the measured ones (in Carrier and Wei, arXiv:cond-mat/0403409), while its gaps are usually too narrow, and its spin splittings have had only one test against measurement (Sakano et al., arXiv:1205.3005)."}, "notes": ["The bands, and so the gap, were made self-consistent with spin–orbit coupling, with no atom moved.", "Coordinates of k are in the reciprocal axes of the conventional cell.", "The remaining notes are on the crystal's structure and ground state.", "The gap in r²SCAN is typically 20 to 30% too narrow, by our tests.", "With spin–orbit coupling a gap in r²SCAN is usually too narrow, so it needn't be nearer the real one than the gap without."], "caution": "Some of these results are doubtful; see the notes after them.", "structure": {"cell": {"a": 7.175, "b": 7.263, "c": 7.323, "alpha": 60.39, "beta": 60.82, "gamma": 89.68}, "sites": [["Ce", "1a", 0.0023, 0.0022, -0.0019], ["Hf", "1a", 0.0262, 0.5426, 0.9484], ["Hf", "1a", 0.0468, 0.026, 0.4463], ["Hf", "1a", 0.4942, 0.0048, 0.5104], ["Hf", "1a", 0.5095, 0.4938, 0.0093], ["Hf", "1a", 0.522, 0.0413, 0.9453], ["Hf", "1a", 0.5367, 0.5188, 0.4494], ["Hf", "1a", 0.9918, 0.5157, 0.5098], ["O", "1a", 0.0025, 0.3403, 0.8346], ["O", "1a", 0.1247, 0.8931, 0.7357], ["O", "1a", 0.1734, 0.8742, 0.2228], ["O", "1a", 0.1776, 0.3576, 0.1166], ["O", "1a", 0.3072, 0.4824, 0.3537], ["O", "1a", 0.3712, 0.6757, 0.6178], ["O", "1a", 0.4018, 0.1703, 0.697], ["O", "1a", 0.4065, 0.116, 0.2439], ["O", "1a", 0.4896, 0.8112, 0.8515], ["O", "1a", 0.6162, 0.3974, 0.7494], ["O", "1a", 0.6561, 0.8439, 0.1289], ["O", "1a", 0.6726, 0.3887, 0.2016], ["O", "1a", 0.8153, 0.0088, 0.3499], ["O", "1a", 0.8731, 0.1701, 0.6353], ["O", "1a", 0.8761, 0.6771, 0.7083], ["O", "1a", 0.8963, 0.6036, 0.2544]], "relaxed_in": "r²SCAN", "starting_structure": "an ordered model of a disordered alloy, made by putting other elements into a structure from the Materials Project or the Crystallography Open Database and relaxing it with the learned potential PET-OMat"}, "values": {"r²SCAN_gap_without_the_coupling_eV": 2.15, "r²SCAN_gap_with_the_coupling_eV": 2.04, "valence_top_at": "near k = (0.02, −0.01, 0.01)", "conduction_bottom_at": "near k = (−0.29, 0.67, 0.12)", "valence_spin_splitting_meV": 2, "valence_spin_splitting_coefficient_α_eV_Å": 0.06, "conduction_spin_splitting_meV": 12}, "ground_state": {"method": "r²SCAN", "program": "dft", "energy_above_hull_meV_per_atom": 44, "magnetic_order": "none"}, "notes_on_the_results": {"notes": ["r²SCAN's gap with the coupling, 2.04 eV, is well under HSE06's with spin–orbit coupling, 3.56, which can make the spin splittings many times too large.", "Without the coupling, the valence edge at Γ has three levels within 272 meV. With it, the second pair of levels there lies 116 meV lower than the first, and the third 274 meV lower. The closest fit to one threefold level has a split-off energy of 31 meV. That doesn't count as a value, since unrelated levels can fit so small an energy by chance.", "Without the coupling, the conduction edge at the zone-boundary point k = (0.5, −0.5, 0) has three levels within 168 meV. With it, the second pair of levels there lies 162 meV higher than the first, and the third 236 meV higher. The closest fit to one threefold level has a split-off energy of 155 meV. That doesn't count as a value, since they may be unrelated f levels of Ce.", "Spins at the valence edge: the band's two branches lie 1.7 meV apart. The edge lies 0.021 Å⁻¹ from Γ, where time reversal makes them meet, and under 1 meV higher than the band there. Near Γ they part by 2αk, with a linear coefficient α of 0.06 eV Å roughly along [0 2 −3] and next to nothing across it. The spins mix Rashba's pattern with Dresselhaus's. Their component along any one axis makes up at most 85% of their squared length, with each direction of k weighted by its splitting squared. By the same measure, Rashba's pattern makes up 55%.", "Spins at the conduction edge: the band's two branches lie 12 meV apart, with their spins roughly along [1 −3 −2]. The edge is a valley away from the k-points at which time reversal makes them meet, so it has no linear coefficient.", "The remaining notes are on the crystal's structure and ground state.", "The ground state's band edges weren't searched for again with spin–orbit coupling, so its gap with that may be too wide."]}, "run_times": {"this_property": ["r²SCAN+SOC single point with band energies (24 atoms, 36 k-points, with a search for the band edges over many further k-points): 22 min on 16 vCPUs (AMD EPYC)."]}}